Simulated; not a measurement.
{"formula": "Ra3Os2O9", "space_group": "R-3m", "property": "relaxed structure and formation energy", "method": {"name": "r²SCAN", "program": "dft", "known_error": "On oxides and halides in our tests, it missed measured formation enthalpies by 0.07 eV per atom and volumes by 1% on average."}, "notes": ["A learned potential took the relaxation's first steps, and DFT finished it. No distortion of lower symmetry was looked for, except any that an order of spins or orbitals brings, so the crystal may be unstable against one.", "The values with spin–orbit coupling rest on a further run, with no atom moved and the spins started along c. All the others leave it out.", "The hull is built from a list of measured and predicted phases of these elements, in the same method. Most of those were relaxed by a learned potential and then loosely by DFT, which in a few left the potential's cell as it was.", "In our tests the cohesive energies of 22 transition metals missed by 0.4 eV per atom on average, and a compound carries its elements' errors in proportion.", "A label such as Ra1 counts that element's sites, in the structure's order.", "The formation energy is relative to bcc Ra, hcp Os and O₂ molecules.", "Our list of phases has no other structure of this formula, so none was compared.", "Nearly all the compounds of Ra from which the hull is built are copies of like elements' compounds, so a missing competing phase is likelier than usual.", "Radium has no stable isotope, so this crystal is radioactive.", "Its gap is called direct or indirect in the zone of the magnetic cell, which is twice as large as the crystal's primitive cell and folds its bands.", "Its band edges weren't searched for again with spin–orbit coupling, so its gap with that may be too wide. Its two gaps alone don't show whether spin–orbit coupling has inverted the bands.", "The magnetic orders were compared without spin–orbit coupling, which is strong on Os, and can change which is lowest.", "r²SCAN can choose the wrong magnetic order, or give one to a crystal that really has none."], "caution": "Some of these results are doubtful; see the notes after them.", "structure": {"cell": {"a": 5.805, "c": 21.25}, "sites": [["Ra", "3a", 0, 0, 0], ["Ra", "6c", 0, 0, 0.2122], ["Os", "6c", 0, 0, 0.3894], ["O", "9e", 0.5, 0, 0], ["O", "18h", 0.1547, 0.8453, 0.5643]], "relaxed_in": "r²SCAN", "before_relaxation": {"source": "a guess, made by putting other elements into another crystal's structure, with its cell estimated from like compounds, by learned potentials and a fit to DFT's volumes", "space_group": "R-3m", "cell": {"a": 5.771, "c": 21.124}, "sites": [["Ra", "3a", 0, 0, 0], ["Ra", "6c", 0, 0, 0.2121], ["Os", "6c", 0, 0, 0.3887], ["O", "9e", 0.5, 0, 0], ["O", "18h", 0.1582, 0.8418, 0.5644]]}}, "values": {"formation_energy_eV_per_atom": -2.051, "energy_above_hull_meV_per_atom": 0, "cohesive_energy_eV_per_atom": 5.35, "band_gap_eV": 0.06, "gap_is_direct": false, "least_direct_gap_eV": 0.09, "density_g_per_cm3": 9.66, "volume_Å3_per_atom": 14.76, "magnetic_order": "antiferromagnetic", "kind_of_order_is_decided_in_this_method": true, "net_moment_μB_per_formula_unit": 0.0, "formation_energy_with_spin_orbit_eV_per_atom": -2.056, "band_gap_with_spin_orbit_eV": 0.05, "dimensions_of_bonding": 3, "is_polar": false, "nearest_neighbours_Å": {"Os–O": 1.84, "Ra–O": 2.82}, "neighbours": {"Ra1": "12 O (6 at 2.82 and 6 at 2.90 Å) [RaO₁₂ cuboctahedron]", "Ra2": "12 O (6 at 2.93, 3 at 2.94 and 3 at 3.07 Å) [RaO₁₂ anticuboctahedron]", "Os": "6 O (3 at 1.84 and 3 at 2.06 Å) [OsO₆ octahedron, uneven bonds, angles 88 to 94°]", "O1": "2 Os at 2.06 Å (180° apart) and 4 Ra (2 at 2.90 and 2 at 3.07 Å)", "O2": "1 Os at 1.84 Å and 4 Ra (1 at 2.82, 2 at 2.93 and 1 at 2.94 Å)"}, "shortest_distances_of_other_pairs_Å": {"Ra–Os": 3.56, "Ra–Ra": 3.87}, "lowest_mixture_of_other_formulas": [{"formula": "Ra11Os4O24", "space_group": "I4_1/a", "share_of_atoms": 0.464, "formation_energy_eV_per_atom": -2.256, "structure_is_by_analogy": true}, {"formula": "Ra2Os3O10", "space_group": "C2/m", "share_of_atoms": 0.402, "formation_energy_eV_per_atom": -1.729, "structure_is_by_analogy": true}, {"formula": "Ra2OsO6", "space_group": "Fm-3m", "share_of_atoms": 0.134, "formation_energy_eV_per_atom": -2.037, "structure_is_by_analogy": true}], "energy_above_that_mixture_meV_per_atom": -36}, "notes_on_the_results": {"notes": ["Through its 12 O, Ra1 shares faces with 8 Ra and 6 Os, and corners with 6 Ra. Through its 12 O, Ra2 shares faces with 7 Ra and 4 Os, and corners with 9 Ra and 3 Os. Through its 6 O, Os shares faces with 7 Ra, and corners with 3 Ra and 3 Os (Os–O–Os 180°).", "The relaxed crystal is itself among the listed phases, one built by analogy with a form of Ba₃Re₂O₉.", "In its magnetic order, a distortion strains the crystal by up to 1.4% and shifts atoms by up to 0.04 Å, which is averaged out in the structure that is given. Before that averaging, Os has 6 O at 1.81 to 2.08 Å.", "Without a U, the gap in r²SCAN of a compound with moments on an open d shell can be several times too narrow."]}, "run_times": {"relaxation_and_ground_state": ["The learned potential PET-MAD, first guess at the structure, which DFT may not use (14 atoms): 12 s on 4 vCPUs (Intel Xeon).", "r²SCAN single point, 6 runs (14 atoms): from 8 s (196 k-points, light settings) to 65 s (196 k-points, spin-polarised, light settings) on 4 vCPUs, summing to 2.5 min.", "r²SCAN single point, 13 runs: from 10 s (28 atoms, 100 k-points, light settings) to 5.5 min (28 atoms, 338 k-points, spin-polarised) on 16 vCPUs, summing to 22 min.", "r²SCAN relaxation, 13 runs (spin-polarised): from 52 s (14 atoms, 196 k-points, 2 steps) to 13 min (28 atoms, 100 k-points, 5 steps) on 16 vCPUs (Intel Xeon), summing to 59 min.", "r²SCAN single point with band energies, 3 runs (28 atoms, spin-polarised): from 32 s (30 k-points, bands at 10 k-points) to 2.5 min (108 k-points, bands at 88 k-points) on 16 vCPUs (Intel Xeon), summing to 4.3 min.", "r²SCAN+SOC single point with band energies (28 atoms, 30 k-points, bands at 10 k-points): 5.2 min on 16 vCPUs (Intel Xeon).", "Together these used 24 vCPU-hours."]}}